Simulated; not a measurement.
{"formula": "Zr8Pd3Ag", "space_group": "P4/mmm", "property": "optical response and colour of a metal", "method": {"name": "r²SCAN", "program": "dft", "known_error": "In our tests on 21 metals, its reflectance near 633 nm missed the measured one by 4 percentage points in the median, but by 19 to 28 in copper, TiN and AuAl₂, and in an earlier test by 38 in VN."}, "notes": ["The spectrum is that of independent particles, without local fields or spin–orbit coupling. The free electrons' damping isn't calculated, but taken as 0.1 eV. The transitions between bands are smeared by 0.1 eV, and their lifetimes, which would smooth peaks and dips, are left out.", "A reflectance is a flat surface's at normal incidence, and the colour is that of its mirror reflection in daylight. They and ε are means over polarisations. The film is free-standing and has that mean ε, and the sunlight is AM1.5G. The sphere is far smaller than the wavelength, and a value for a range is a mean over photon energy.", "The lowest plasmon is taken as the first energy at which ε₁ rises through zero with an ε₂ under 2, or under 5 if that zero is sharp. The strongest peak of energy loss can lie far higher. Over 8 eV ε₁ often grazes zero, so the plasmon can be many eV wide, and another zero could have counted. Its energy hasn't been tested against measurement."], "values": {"unscreened_plasma_energy_of_free_electrons_eV": 3.92, "least_unscreened_plasma_energy_over_polarisations_eV": 3.18, "polarisation_of_plasmon_and_onset": "across c", "lowest_plasmon_eV": 12.71, "interband_onset_eV": null, "reflectance_percent": {"450 nm": 61, "550 nm": 61, "633 nm": 63, "650 nm": 64}, "permittivity_at_633_nm": {"ε1": -5.8, "ε2": 29}, "interband_ε2": {"0.5 eV": 38, "0.75 eV": 47, "1 eV": 42, "1.25 eV": 29, "1.5 eV": 32, "2 eV": 27, "3 eV": 13, "5 eV": 9.4}, "plasmonic_quality_−ε1/ε2_at_633_nm": 0.2, "colour_CIELAB": {"L*": 82, "a*": 2, "b*": 0, "C*": 2}, "sunlight_absorbed_by_an_opaque_piece_percent": 38, "daylight_through_a_10_nm_film_percent": 18, "width_of_hyperbolic_range_eV": 0.0, "absorption_of_a_small_sphere_in_water_um2_per_um3": {"400 to 700 nm": 14, "700 to 1350 nm": 3.9}, "mean_interband_ε2_from_800_to_2500_nm": 38}, "structure": {"cell": {"a": 3.319, "c": 22.165}, "sites": [["Zr", "2g", 0, 0, 0.1683], ["Zr", "2g", 0, 0, 0.322], ["Zr", "2h", 0.5, 0.5, 0.0768], ["Zr", "2h", 0.5, 0.5, 0.4142], ["Pd", "1a", 0, 0, 0], ["Pd", "2h", 0.5, 0.5, 0.2455], ["Ag", "1b", 0, 0, 0.5]], "relaxed_in": "r²SCAN", "starting_structure": "a calculated one from the Materials Project"}, "ground_state": {"method": "r²SCAN", "program": "dft", "energy_above_hull_meV_per_atom": 0, "magnetic_order": "none"}, "notes_on_the_results": {"notes": ["The free electrons' plasma energy is 3.92 eV (4.2 across c and 3.2 along c). The plasmon is given for light polarised across c, where the crystal conducts best. That polarisation's ε₁ first rises through zero at 0.63 eV, but with an ε₂ of 33 that is too damped to count as a plasmon. The lowest zero that is sharp, or has little loss, is the plasmon at 12.71 eV.", "Up to 8 eV, the mean ε₂ of the transitions between bands has local peaks of 50 at 0.8 eV and 13 at 4.6 eV. For light polarised across c, the ε₂ of the transitions between bands is already over 1 at 0.3 eV, the lowest energy that is looked at, so no onset is given. A clear window, in which it stays under 1 just above the plasmon, is looked for only where the plasmon lies under 5 eV.", "At 633 nm, depending on the polarisation, it reflects 64% across c and 62% along c, a contrast of 2 points.", "Between 0.5 and 5 eV, a small sphere of it in water absorbs with its most prominent peak at 3.73 eV, where its cross-section for each volume is 49 μm² per μm³ and ε is −2.2 + 7.3i for the polarisation that absorbs most. The sphere's plasmon needs ε₁ near −3.5 and a small ε₂.", "From 0.74 eV to 1.81 eV, ε₁ is negative for one polarisation and positive for another, and that is the widest of several such stretches. But to count as hyperbolic it has to be larger in size than ε₂ in both, and no such range is 0.05 eV wide. Within that stretch it comes nearest at 1.27 eV, where ε is 11 + 31i across c and −9.1 + 26i along c."]}, "run_times": {"this_property": ["r²SCAN single point with independent-particle optics (12 atoms, 242 k-points, 213 bands, k·p interpolation between the k-points): 3.6 min on 4 vCPUs (AMD EPYC)."]}}